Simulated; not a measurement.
{"formula": "Ti3NiAl2O", "space_group": "Fd-3m", "property": "surface energy and work function", "of": {"face": "(1 1 0)", "terminations": ["Al, with 2 Ti at 0.16 Å beneath it as cut", "Ti2NiAl2O, with Al at 1.32 Å beneath it as cut"]}, "method": {"name": "r²SCAN on a slab", "program": "dft", "known_error": "In our r²SCAN tests, work functions were 0.2 eV too low on average and up to 0.7 (37 faces of 16 crystals), and five elements' mean surface energies within 21% of measurement; compounds' are untested."}, "notes": ["The slab has no spin, so any moment that Ni would take up at the face is left out.", "The surface stress is rough: in our test on one face of a metal, it went from 0.8 to 1.9 N/m with the mesh and the thickness.", "The cut breaks 22.1 Ti–Ti (2.97 to 3.01 Å), 13.2 Ti–Al (2.69 to 2.94 Å), 8.8 Ni–Al (2.45 Å), 6.6 Al–Al (2.65 Å), 6.6 Ti–Ni (2.93 Å) and 6.6 Ti–O (2.11 Å) bonds per nm², for the two new faces together.", "The slab's two sides differ, so its energy and stress are their means, and any pair of numbers is in the order of the terminations.", "The slab is bare and stoichiometric. A learned potential (PET-OMat) chose its cut and starting positions, from which r²SCAN relaxed it, with its middle held. A reconstruction may have been missed, and no other thickness was tried."], "values": {"mean_surface_energy_J_per_m2": 2.18, "work_function_eV": [3.67, 3.97], "mean_tensile_surface_stress_averaged_over_directions_N_per_m": 1.9, "outer_atoms_move_out_from_slab_middle_A": [{"Al": 0.03}, {"Ti": {"least": -0.17, "greatest": -0.06}, "O": -0.14, "Ni": -0.25, "Al": 0.1}]}, "structure": {"origin_choice": 2, "cell": {"a": 11.32}, "sites": [["Ti", "48f", 0.4395, 0.125, 0.125], ["Ni", "16c", 0, 0, 0], ["Al", "32e", 0.2076, 0.2076, 0.2076], ["O", "16d", 0.5, 0.5, 0.5]], "relaxed_in": "r²SCAN", "starting_structure": "a measured one from the Crystallography Open Database", "slab": {"atoms": 84, "thickness_A": 12.0, "surface_cell": {"a": 8.0, "b": 11.32, "gamma": 90.0}}}, "ground_state": {"method": "r²SCAN", "program": "dft", "energy_above_hull_meV_per_atom": 0, "magnetic_order": "none"}, "notes_on_the_results": {"notes": ["Another cut of this face gives 2.23 J/m², as the mean of its two sides."]}, "run_times": {"this_property": ["The learned potential PET-OMat, first guess at the structure, which DFT may not use (28 atoms): 8 s on 4 vCPUs (AMD EPYC).", "The learned potential PET-OMat, screening and relaxations of candidate slabs, 4 runs: from 96 s (at most 112 atoms, 1 face) to 6.7 min (at most 112 atoms, 5 faces) on 16 vCPUs, summing to 15 min.", "r²SCAN relaxation in a fixed cell, 5 runs (cell with vacuum): from 1.9 min (56 atoms, 25 k-points, 6 steps) to 11 min (112 atoms, 15 k-points, 8 steps) on 16 vCPUs (Intel Xeon), summing to 23 min.", "r²SCAN single point, 8 runs: from 39 s (28 atoms, 588 k-points) to 4.2 min (112 atoms, 28 k-points, cell with vacuum) on 16 vCPUs, summing to 15 min.", "Together these used 14 vCPU-hours.", "These runs were for 5 cuts of its faces together."]}}